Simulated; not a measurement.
{"formula": "Sr8BiSb3I4", "space_group": "R-3m", "property": "Bader charges", "method": {"name": "r²SCAN+rVV10, with Bader's analysis of the density", "program": "our DFT code", "known_error": "In our tests on over 100 crystals, our DFT code's and VASP's mean charges of an element differed by 0.01 e in the median, and by about 0.3 e at most, in perchlorates, where our DFT code's match a calculation with all the electrons."}, "notes": ["A Bader charge is not an oxidation state: in a salt it's usually smaller, and in an alloy it also counts how the atoms share the space.", "Our own script averages the atoms' charges, and gives any maximum of the density on a bond between two like atoms of a non-metal or metalloid to those atoms.", "The values leave out spin–orbit coupling.", "The remaining notes are on the crystal's structure and ground state.", "Without spin–orbit coupling, the gap in r²SCAN+rVV10 of a compound of Pb, Bi or Po can be far wider than the real one, as it is in PbTe and Bi₂Te₃.", "With spin–orbit coupling a gap in r²SCAN+rVV10 is usually too narrow, so it needn't be nearer the real one than the gap without."], "values": {"mean_charges_e": {"Sr": 1.44, "Bi": -1.96, "Sb": -2.01, "I": -0.88}, "mean_basin_volumes_Å3": {"Sr": 22.0, "Bi": 59.2, "Sb": 57.7, "I": 56.0}}, "structure": {"cell": {"a": 9.688, "c": 23.343}, "sites": [["Sr", "6c", 0, 0, 0.2624], ["Sr", "18h", 0.1655, 0.8345, 0.5954], ["Bi", "3a", 0, 0, 0], ["Sb", "9e", 0.5, 0, 0], ["I", "3b", 0, 0, 0.5], ["I", "9d", 0.5, 0, 0.5]], "relaxed_in": "r²SCAN+rVV10", "starting_structure": "a calculated one from the Alexandria database"}, "ground_state": {"method": "r²SCAN+rVV10", "program": "our DFT code", "energy_above_hull_meV_per_atom": 11, "magnetic_order": "none"}, "run_times": {"this_property": ["Our DFT code, r²SCAN+rVV10 single point with Bader charges (16 atoms, 4×4×4 k-mesh): 52 s on 4 vCPUs (Intel Xeon)."]}}